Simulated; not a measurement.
{"formula": "NbNiCuZn", "space_group": "F-43m", "property": "Bader charges", "method": {"name": "r²SCAN, with Bader's analysis of the density", "program": "our DFT code", "known_error": "In our tests on over 100 crystals, our DFT code's and VASP's mean charges of an element differed by 0.01 e in the median, and by about 0.3 e at most, in perchlorates, where our DFT code's match a calculation with all the electrons."}, "notes": ["A Bader charge is not an oxidation state: in a salt it's usually smaller, and in an alloy it also counts how the atoms share the space.", "Our own script averages the atoms' charges, and gives any maximum of the density on a bond between two like atoms of a non-metal or metalloid to those atoms.", "Electrons between the atoms, as in an electride, count as an atom's unless the density has a maximum there."], "values": {"mean_charges_e": {"Nb": 1.13, "Ni": -0.69, "Cu": -0.45, "Zn": 0.01}, "mean_basin_volumes_Å3": {"Nb": 13.7, "Ni": 13.7, "Cu": 12.9, "Zn": 12.5}}, "structure": {"cell": {"a": 5.958}, "sites": [["Nb", "4a", 0, 0, 0], ["Ni", "4c", 0.25, 0.25, 0.25], ["Cu", "4d", 0.75, 0.75, 0.75], ["Zn", "4b", 0.5, 0.5, 0.5]], "relaxed_in": "r²SCAN", "starting_structure": "a calculated one from the Open Quantum Materials Database"}, "ground_state": {"method": "r²SCAN", "program": "our DFT code", "energy_above_hull_meV_per_atom": 44, "magnetic_order": "none"}, "run_times": {"this_property": ["Our DFT code, r²SCAN single point with Bader charges (4 atoms, 16×16×16 k-mesh): 20 s on 4 vCPUs (AMD EPYC)."]}}